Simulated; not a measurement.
{"formula": "Ra2UZrO6", "space_group": "Fm-3m", "property": "refractive index and optical absorption", "method": {"name": "r²SCAN+U by independent particles, moved to HSE06's gap, without excitons, local fields, phonons or spin–orbit coupling", "program": "dft", "known_error": "We have no test on magnets, and in our tests on 54 other crystals with direct gaps over 1.2 eV, it missed the refractive index measured below the gap by 3% on average."}, "notes": ["In a magnet one shift for all transitions is crude, and those within an ion's own shell, which colour many such crystals, are missing. Its magnetic order, with its orbitals, has less symmetry than the given structure, and so adds to any difference between polarisations. Domains, or warmth, would average that part out. With uranium, spin–orbit coupling could lower the edge by anything from almost nothing to about 1.2 eV, and no value from this spectrum is corrected for that. If p, d or f levels of uranium form a band edge, spin–orbit coupling mixes them, which can brighten a weak or forbidden transition, though not one that parity forbids, and can shrink the spread between polarisations. r²SCAN+U misplaces the f levels of uranium, so the transitions from or to them are unreliable.", "Spin–orbit coupling, which is left out, splits a partly filled f shell, and may change the gap and this spectrum markedly.", "The onsets share the error of HSE06's gap. We have no test on such magnets, and in our tests on four magnetic dioxides of actinides HSE06 missed the measured gap by 0.3 eV on average.", "The remaining notes are on the crystal's structure and ground state.", "Nearly all the compounds of Ra from which the hull is built are copies of like elements' compounds, so a missing competing phase is likelier than usual.", "The ground state's moments on uranium are the spins alone, without the orbital moments that spin–orbit coupling brings. The real moments on uranium, and their order, may be quite different, or they may vanish.", "In our tests on UO₂, CeO₂ and CeF₃, the gap in r²SCAN+U was about 1 to 3 eV too narrow (against the measured gaps in Chen and Kaltsoyannis, J. Phys. Chem. C 126, 11426, 2022; Lukens et al., Chemical Science, 2023; and Itoh et al., Journal of Luminescence, 2009).", "With spin–orbit coupling a gap in r²SCAN+U is usually too narrow, so it needn't be nearer the real one than the gap without.", "r²SCAN+U can choose the wrong magnetic order, or give one to a crystal that really has none."], "caution": "Some of these results are doubtful; see the notes after them.", "structure": {"cell": {"a": 8.736}, "sites": [["Ra", "8c", 0.25, 0.25, 0.25], ["U", "4a", 0, 0, 0], ["Zr", "4b", 0.5, 0.5, 0.5], ["O", "24e", 0.2581, 0, 0]], "relaxed_in": "r²SCAN+U (U = 1 eV on uranium)", "starting_structure": "a guess, made by putting other elements into another crystal's structure, with its cell estimated from like compounds, by learned potentials and a fit to DFT's volumes"}, "values": {"refractive_index_at_long_wavelengths": 2.09, "electronic_permittivity": 4.37, "refractive_index_at_589_nm": 2.19, "abbe_number": null, "onset_of_direct_absorption_at_1_per_μm_eV": 2.33, "onset_above_band_gap_eV": 0.01, "onset_of_direct_absorption_at_10_per_μm_eV": 5.49, "direct_absorption_at_589_nm_per_μm": 0, "efficiency_of_an_ideal_solar_cell_0.5_μm_thick_by_direct_absorption_percent": 15.0}, "ground_state": {"method": "r²SCAN+U", "program": "dft", "energy_above_hull_meV_per_atom": 4, "magnetic_order": "antiferromagnetic"}, "notes_on_the_results": {"notes": ["Every transition is moved up by 0.74 eV, which makes the least direct gap 2.33 eV, as in HSE06. That is also its band gap.", "The transition across r²SCAN+U's least direct gap is weak: its Kane energy 2|p|²/m is 0.45 eV, as a mean over polarisations. That is summed over the 3 transitions within about 0.03 eV of the lowest. No transition at that point up to 3.0 eV higher has a mean Kane energy of 1 eV.", "Some polarisation reaches 1 per μm at 2.33 eV, and at 2.76 eV all of them do, a spread of 0.44 eV.", "Up to 9 eV, the mean ε₂, smoothed by 0.1 eV, has peaks of 0.98 at 2.7 eV, 0.32 at 4.3 eV, 5.3 at 7.0 eV and 6.0 at 8.4 eV.", "The mean index rises by 0.1199 from 656 to 486 nm, for an Abbe number of 9.9, which doesn't count, since the crystal absorbs at or near those wavelengths.", "Sunlight (AM1.5G) offers 8.5 mA/cm² above the band gap of 2.33 eV, of which a film 500 nm thick on a mirror, with no reflection at its front, absorbs 8.0. With only the radiative loss of a perfect absorber with that gap, a film's efficiency would be 15.0%.", "The order of its spins splits polarisations that the given structure makes alike, so the spread of the onsets is unsure, and the birefringence may owe something to that order.", "The remaining notes are on the crystal's structure and ground state.", "An order of the f orbitals strains the crystal by up to 0.5% and shifts atoms by up to 0.01 Å, which is averaged out in the structure that is given."]}, "run_times": {"this_property": ["HSE06 single point with band energies, 2 runs (20 atoms, 16 k-points, bands at 2 k-points, spin-polarised): 5.2 to 6.1 min each on 32 vCPUs (Intel Xeon).", "PBEsol+U single point, 2 runs (20 atoms, 16 k-points, spin-polarised): 19 to 26 s each on 4 vCPUs (Intel Xeon).", "PBEsol+U search for the lowest filling of the orbitals (20 atoms, 16 k-points, spin-polarised, light settings): 6.7 min on 4 vCPUs (Intel Xeon).", "r²SCAN+U single point with independent-particle optics, 2 runs (20 atoms, 108 k-points, spin-polarised): 38 s (1 k-point for the optics, 85 empty bands) and 32 min (122 empty bands, k·p interpolation between the k-points) on 16 vCPUs.", "Together these used 15 vCPU-hours."]}}